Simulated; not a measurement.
{"formula": "Co2PdSn4Se12", "space_group": "C2/m", "property": "Mössbauer parameters", "of": {"nucleus": "119Sn"}, "method": {"name": "r²SCAN+rVV10", "program": "dft", "known_error": "In our tests its isomer shifts missed 27 measured ones by 0.12 mm/s on average, and its splittings were typically a quarter off, and too large for tin(II)."}, "notes": ["The parameters are for atoms at rest. Velocities are for the γ ray of 23.87 keV. The splitting has the sign of eQVzz, for the excited level's tabulated quadrupole moment Q of −132 mb (Stone, IAEA, INDC(NDS)-0833, 2021). A site's number counts its element's sites in the structure's order.", "The hyperfine field rests on the calculated magnetic order, leaves out its orbital and dipolar parts, and isn't given as a value. At Sb in Pd₂MnSb it was 15% too large (Phys. Rev. C 13, OSTI 7362589).", "The isomer shift is against CaSnO₃ or SnO₂, from the density at the nucleus by a straight line that is fitted to the measured shifts of 27 sites. How well it ranks similar crystals hasn't been tested.", "Spin–orbit coupling is left out, which can move the gradients at and beside Sn. In our tests it moved some heavy elements' by next to nothing, and Bi's in Bi₂Se₃ by over half.", "The gradients are those of the magnetic state, whose order, uneven filling of the orbitals or slight distortion can give a site a gradient or an asymmetry that the structure's symmetry forbids.", "The remaining notes are on the crystal's structure and ground state.", "r²SCAN+rVV10 can choose the wrong magnetic order, or give one to a crystal that really has none."], "caution": "The crystal's structure or ground state is in some doubt; see the notes after the results.", "values": {"sites": {"Sn1": {"isomer_shift_mm_per_s": 1.58, "quadrupole_splitting_mm_per_s": -0.31, "Vzz_1e21_V_per_m2": 3.74, "asymmetry": 0.28, "Vzz_axis": "at 81° to its shortest bond (to Se)", "contact_hyperfine_field_T": null}, "Sn2": {"isomer_shift_mm_per_s": 1.62, "quadrupole_splitting_mm_per_s": -0.11, "Vzz_1e21_V_per_m2": 1.37, "asymmetry": 0.02, "Vzz_axis": "at 54° to its shortest bond (to Se)", "contact_hyperfine_field_T": null}}, "mean_isomer_shift_mm_per_s": 1.6}, "structure": {"cell": {"a": 12.328, "b": 3.697, "c": 20.882, "beta": 102.02}, "sites": [["Co", "4i", 0.0726, 0, 0.2722], ["Pd", "2a", 0, 0, 0], ["Sn", "4i", 0.3078, 0, 0.5791], ["Sn", "4i", 0.4672, 0, 0.1233], ["Se", "4i", 0.0368, 0, 0.3764], ["Se", "4i", 0.1206, 0, 0.1137], ["Se", "4i", 0.1611, 0, 0.9454], ["Se", "4i", 0.3018, 0, 0.7089], ["Se", "4i", 0.3523, 0, 0.457], ["Se", "4i", 0.4416, 0, 0.2411]], "relaxed_in": "r²SCAN+rVV10", "starting_structure": "a calculated one from the Open Quantum Materials Database"}, "ground_state": {"method": "r²SCAN+rVV10", "program": "dft", "energy_above_hull_meV_per_atom": 118, "magnetic_order": "antiferromagnetic", "kind_of_order_is_decided_in_this_method": false}, "notes_on_the_results": {"notes": ["At Sn1 the calculation gives a contact hyperfine field of size 0.4 T.", "At Sn2 the calculation gives a contact hyperfine field of size 0.3 T.", "The remaining notes are on the crystal's structure and ground state.", "The magnetic order is undecided, since the lowest states are too close to rank with confidence.", "The ground state's band edges weren't searched for again with spin–orbit coupling, so its gap with that may be too wide.", "In r²SCAN+rVV10, a gap as narrow as this crystal's is often half the real one, or less."]}, "run_times": {"this_property": ["r²SCAN+rVV10 single point with electric field gradients (38 atoms, 50 k-points, spin-polarised): 24 min on 16 vCPUs (Intel Xeon).", "r²SCAN+rVV10 single point (38 atoms, 50 k-points, spin-polarised): 32 min on 16 vCPUs (Intel Xeon).", "Together these used 15 vCPU-hours."]}}